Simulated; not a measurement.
{"formula": "Ni3Cu", "space_group": "Pm-3m", "property": "pair of antisites", "of": {"defect": "Cu and Ni on each other's sites", "charge": 0}, "method": {"name": "r²SCAN supercell, relaxed in a fixed cell", "program": "dft", "known_error": "It wasn't checked against measurement; in seven tests a larger cell changed it by up to 0.34 eV, and may change it by more where the two atoms aren't neighbours or leave their sites."}, "notes": ["Those differ slightly, which adds to the error of any difference between the runs, and can by itself fail a check.", "Two nearby atoms of unlike elements, from among Cu and Ni, were exchanged in a ferromagnetic supercell of 64 atoms that repeats every 9.9 Å, and all atoms were relaxed in the fixed cell.", "The remaining notes are on the crystal's structure and ground state.", "r²SCAN can give a metal moments that are too large, or that the real one lacks, and can choose the wrong order."], "caution": "The crystal's structure or ground state is in some doubt; see the notes after the results.", "structure": {"cell": {"a": 3.497}, "sites": [["Ni", "3c", 0, 0.5, 0.5], ["Cu", "1a", 0, 0, 0]], "relaxed_in": "r²SCAN", "starting_structure": "an ordered model of a disordered alloy, made by putting other elements into a structure from the Materials Project or the Crystallography Open Database and relaxing it with the learned potential PET-OMat"}, "values": {"energy_to_exchange_two_nearby_atoms_eV": -0.13}, "ground_state": {"method": "r²SCAN", "program": "dft", "energy_above_hull_meV_per_atom": 54, "magnetic_order": "ferromagnetic"}, "notes_on_the_results": {"notes": ["The pair is Cu–Ni (2.47 Å), whose exchange takes −0.13 eV. Since that is below zero, the crystal is lower with some atoms exchanged than in this order.", "The mean distance to the atoms that were nearest to each site goes from 2.47 to 2.46 Å with Ni on Cu's site (11 Ni and 1 Cu) and from 2.47 to 2.48 Å with Cu on Ni's site (9 Ni and 3 Cu).", "The exchanged atoms' moments: Ni +0.8 μB, against +0.6 on its own site. Each is counted in a sphere whose size follows the atom's shortest bond, so part of a change can come from that. It changes the crystal's net moment by +0.37 μB.", "A learned potential (PET-OMat) gave DFT its first guess, and found no other low minimum by pushing the atoms around this pair, leaving aside any in which it goes back.", "The remaining notes are on the crystal's structure and ground state.", "Another structure of this formula, one from Alexandria in space group R-3m, lies 28 meV per atom below the crystal."]}, "run_times": {"this_property": ["The learned potential PET-OMat, relaxations of a supercell with an antisite pair (64 atoms, 1 defect position): 22 s on 16 vCPUs (Intel Xeon).", "r²SCAN relaxation in a fixed cell, 2 runs (64 atoms, 3×3×3 k-mesh, spin-polarised, 4 steps): 2.1 to 3.6 min each on 16 vCPUs.", "r²SCAN single point (64 atoms, 3×3×3 k-mesh, spin-polarised): 13 min on 16 vCPUs (Intel Xeon).", "r²SCAN single point, 4 runs (spin-polarised): from 4 s (4 atoms, 432 k-points) to 5.4 min (64 atoms, 3×3×3 k-mesh) on 4 vCPUs, summing to 10 min.", "r²SCAN single point (64 atoms, 6×6×6 k-mesh, spin-polarised): 6.5 min on 32 vCPUs (AMD EPYC).", "Together these used 9.3 vCPU-hours.", "Its runs, timed or not, include those on the perfect crystal."]}}